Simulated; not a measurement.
{"formula": "TiTaZn4", "space_group": "Pmmm", "property": "relaxed structure and formation energy", "method": {"name": "r²SCAN", "program": "dft", "known_error": "On alloys and other crystals with few anions or none in our tests, it missed measured formation enthalpies by 0.05 eV per atom and volumes by 1.5% on average. Its competing phases and elements may have used any of our builds. Put on one zero, their energies agreed within 0.13 meV per atom in nine of ten, but about one magnetic run in fifty ended in another state."}, "notes": ["A learned potential took the relaxation's first steps, and DFT finished it. No distortion of lower symmetry was looked for, except any that an order of spins or orbitals brings, so the crystal may be unstable against one.", "The values with spin–orbit coupling rest on a further run, with no atom moved and the spins started along c. All the others leave it out.", "The hull is built from a list of measured and predicted phases of these elements, in the same method. Most of those were relaxed by a learned potential and then loosely by DFT, which in a few left the potential's cell as it was.", "In our tests the cohesive energies of 22 transition metals missed by 0.4 eV per atom on average, and a compound carries its elements' errors in proportion.", "The states at the Fermi level are averaged over about 0.1 eV.", "A label such as Zn1 counts that element's sites, in the structure's order.", "The formation energy is relative to ω-Ti (lower in r²SCAN than its usual form), bcc Ta and hcp Zn.", "Our list of phases has no other structure of this formula, so none was compared."], "caution": "Some of these results are doubtful; see the notes after them.", "values": {"formation_energy_eV_per_atom": -0.121, "energy_above_hull_meV_per_atom": 104, "cohesive_energy_eV_per_atom": 3.21, "band_gap_eV": 0.0, "states_at_fermi_level_per_eV_per_atom": 0.48, "unenhanced_sommerfeld_coefficient_mJ_per_K2_per_mol_of_atoms": 1.12, "density_g_per_cm3": 9.06, "volume_Å3_per_atom": 14.97, "magnetic_order": "antiferromagnetic", "kind_of_order_is_decided_in_this_method": false, "net_moment_μB_per_formula_unit": 0.0, "formation_energy_with_spin_orbit_eV_per_atom": -0.122, "band_gap_with_spin_orbit_eV": 0.0, "states_at_fermi_level_with_spin_orbit_per_eV_per_atom": 0.49, "dimensions_of_bonding": 3, "is_polar": false, "nearest_neighbours_Å": {"Zn–Zn": 2.42, "Ti–Zn": 2.83, "Ta–Zn": 2.84}, "neighbours": {"Ti": "12 Zn at 2.83 Å and 2 Ti at 2.93 Å", "Ta": "12 Zn at 2.84 Å and 2 Ta at 2.93 Å", "Zn1": "5 Zn (2 at 2.43, 1 at 2.44 and 2 at 2.93 Å), 2 Ti at 2.83 Å and 4 Ta at 2.84 Å", "Zn2": "5 Zn (1 at 2.42, 2 at 2.43 and 2 at 2.93 Å), 4 Ti at 2.83 Å and 2 Ta at 2.84 Å"}, "lowest_mixture_of_other_formulas": [{"formula": "TaZn2", "space_group": "P6_3/mmc", "share_of_atoms": 0.5, "formation_energy_eV_per_atom": -0.16, "structure_is_from": "the Materials Project"}, {"formula": "TiZn2", "space_group": "P6_3/mmc", "share_of_atoms": 0.5, "formation_energy_eV_per_atom": -0.29, "structure_is_from": "the Materials Project"}], "energy_above_that_mixture_meV_per_atom": 104}, "structure": {"cell": {"a": 2.928, "b": 4.207, "c": 7.294}, "sites": [["Ti", "1a", 0, 0, 0], ["Ta", "1g", 0, 0.5, 0.5], ["Zn", "2s", 0.5, 0, 0.3325], ["Zn", "2t", 0.5, 0.5, 0.1657]], "relaxed_in": "r²SCAN", "before_relaxation": {"source": "a calculated one from the Alexandria database", "space_group": "Pmmm", "cell": {"a": 2.931, "b": 4.269, "c": 7.395}, "sites": [["Ti", "1a", 0, 0, 0], ["Ta", "1g", 0, 0.5, 0.5], ["Zn", "2s", 0.5, 0, 0.3325], ["Zn", "2t", 0.5, 0.5, 0.1654]]}}, "notes_on_the_results": {"notes": ["The magnetic order is undecided, since the lowest states are too close to rank with confidence. DFT often gives a metal weak moments that the real one lacks, so this one's may not be real."]}, "run_times": {"relaxation_and_ground_state": ["The learned potential PET-MAD, first guess at the structure, which DFT may not use (6 atoms): 18 s on 4 vCPUs (AMD EPYC).", "r²SCAN single point, 13 runs: from 9 s (6 atoms, 336 k-points, light settings) to 64 s (6 atoms, 1,008 k-points, spin-polarised) on 4 vCPUs (Intel Xeon), summing to 6.9 min.", "r²SCAN single point (12 atoms, 504 k-points, spin-polarised): 34 s on 16 vCPUs (Intel Xeon).", "r²SCAN relaxation, 2 runs (spin-polarised, 5 steps): 13 s (6 atoms, 420 k-points) and 45 s (12 atoms, 504 k-points) on 16 vCPUs (Intel Xeon).", "r²SCAN single point (12 atoms, 192 k-points, spin-polarised, light settings): 88 s on 4 vCPUs (Intel Xeon).", "r²SCAN single point with band energies (12 atoms, 504 k-points, bands at 210 k-points, spin-polarised): 40 s on 16 vCPUs (Intel Xeon).", "r²SCAN single point with density of states (12 atoms, 108 k-points, 864-point k-mesh for the density of states, spin-polarised): 23 s on 16 vCPUs (Intel Xeon).", "r²SCAN+SOC single point with density of states (12 atoms, 108 k-points, 864-point k-mesh for the density of states): 75 s on 16 vCPUs (Intel Xeon).", "Together these used 96 vCPU-minutes."]}}